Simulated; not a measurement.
{"formula": "Ba6IrPt2", "space_group": "R-3", "property": "orbital make-up of the electronic states", "method": {"name": "r²SCAN, with Löwdin's projections of the states", "program": "our DFT code", "known_error": "In our tests on 61 crystals, our DFT code and VASP agreed within 0.05 eV on a centre and 1 point on a share nine times in ten, but another choice of orbitals often changes a share by 10 to 60% of itself, and typically moves a centre by 0.1 eV, or by 0.3 for an early metal's d and 0.7 for a metal's p."}, "notes": ["Our DFT code projects the states on free atoms' orbitals, made orthogonal by Löwdin's method, and our own script averages over energy, so counts and shares are approximate.", "A shell's centre is the mean energy of the middle 80% of its filled states, over all its element's atoms, and its marks are the means around their 10% and 90% points. Its count includes its share of the bonds, so a formally empty shell has one too.", "Energies are from the Fermi level, and states are counted down to −12 eV, or −17 for Ba 5p. A shell may have gaps between its marks, so its centre is a mean and needn't be a level. Weight in a distant band can pull a mark far out, and the centre too.", "Densities of states are of both spins, and are converged to about 5%, except beside narrow peaks and in dips. Those at the Fermi level are averaged over about 0.1 eV, so beside a steep edge they take in its tail.", "The rest of the states lies in shells that aren't named, such as most elements' outer s, or in no orbital, as between the atoms. Most metals' empty p shells aren't projected on, so their neighbours' counts and shares take in part of that weight.", "The empty d shell of Ba is projected on for the shares, and not for the counts.", "The d shell of Ba is wide enough to take in part of the neighbours' states, so its weight at the Fermi level can be too high.", "These states are calculated without spin–orbit coupling, which would split Ba 5p, Ir 5d and Pt 5d."], "structure": {"cell": {"a": 7.862, "c": 22.433}, "sites": [["Ba", "18f", 0.0107, 0.3123, 0.9152], ["Ir", "3a", 0, 0, 0], ["Pt", "6c", 0, 0, 0.1753]], "relaxed_in": "r²SCAN", "starting_structure": "a calculated one from the Alexandria database"}, "values": {"filled_shells": {"Ba 5p": {"electrons_per_atom": 6.0, "centre_eV": -14.01, "lower_mark_eV": -14.2, "upper_mark_eV": -13.8}, "Ir 5d": {"electrons_per_atom": 8.9, "centre_eV": -1.65, "lower_mark_eV": -2.1, "upper_mark_eV": -1.4}, "Pt 5d": {"electrons_per_atom": 9.5, "centre_eV": -2.81, "lower_mark_eV": -3.1, "upper_mark_eV": -2.6}}, "states_at_the_fermi_level_per_eV_per_atom": 0.69, "mean_states_per_eV_per_atom_in_ranges_from_the_fermi_level": {"−1.5 to 0 eV": 0.55, "−0.3 to 0 eV": 0.56, "0 to 0.3 eV": 0.65, "0 to 1.5 eV": 1.0}, "shares_at_the_fermi_level_percent": {"Ba 5d": 64, "Ir 5d": 4, "Pt 5d": 2, "the rest": 30}, "states_at_the_fermi_level_per_eV_per_atom_of_its_element": {"Ba 5d": 0.67, "Ir 5d": 0.22, "Pt 5d": 0.054}}, "ground_state": {"method": "r²SCAN", "program": "our DFT code", "energy_above_hull_meV_per_atom": 60, "magnetic_order": "none"}, "notes_on_the_results": {"notes": ["Within 1.5 eV of the Fermi level the density of states, per eV and atom and averaged over about 0.1 eV, is highest (2.52) at the lower end of that range. Unaveraged, it is under 0.002, as in a gap or a very light band, from about −1.32 to −1.07 eV."]}, "run_times": {"this_property": ["Our DFT code, r²SCAN single point with density of states, 2 runs (9 atoms, 6×6×6 k-mesh, 10×10×10 k-mesh for the density of states): 36 to 41 s each on 16 vCPUs (AMD EPYC).", "Of these, the runs added for the analysis of the shells (methods run: r²SCAN) used 11 vCPU-minutes.", "Of these, the runs added for the analysis of the Fermi level (methods run: r²SCAN) used 9.6 vCPU-minutes.", "A calculation may also rest on runs that weren't added for it."]}}